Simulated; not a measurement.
{"formula": "Pd4AgBi", "space_group": "C2/m", "property": "plasma frequency and Fermi velocity", "method": {"name": "r²SCAN", "program": "The DFT code and BoltzTraP2 26.3.1", "known_error": "In our tests on 28 metals, its plasma frequencies missed the measured ones by 13% in the median and were mostly too high, most of all in the magnets Fe and FeSn, at 1.7 and 2.6 times the measured."}, "notes": ["BoltzTraP2 interpolated the bands from 1513 irreducible k-points. The sums over the Fermi surface are at 300 K, without spin–orbit coupling. The plasma frequency is Drude's, unscreened. All electrons are taken to have one mean free path λ, which isn't calculated. Correlations that make electrons heavier are left out."], "structure": {"cell": {"a": 9.084, "b": 4.013, "c": 5.871, "beta": 109.39}, "sites": [["Pd", "4i", 0.3303, 0, 0.161], ["Pd", "4i", 0.3347, 0, 0.6726], ["Ag", "2a", 0, 0, 0], ["Bi", "2c", 0, 0, 0.5]], "relaxed_in": "r²SCAN", "starting_structure": "a calculated one from the Alexandria database"}, "values": {"plasma_frequency_eV": 5.11, "rms_fermi_velocity_1e5_m_per_s": 6.59, "resistivity_times_mean_free_path_1e-16_ohm_m2": 13.1, "lowest_plasma_frequency_eV": 4.45, "highest_plasma_frequency_eV": 5.63, "resistivity_times_mean_free_path_along_best_axis_1e-16_ohm_m2": 10.9, "resistivity_times_mean_free_path_along_worst_axis_1e-16_ohm_m2": 17.1}, "ground_state": {"method": "r²SCAN", "program": "dft", "energy_above_hull_meV_per_atom": 38, "magnetic_order": "none"}, "notes_on_the_results": {"notes": ["The plasma frequency is 5.63 eV at 4° from a, 5.18 along b and 4.45 at 4° from the normal to the ab plane, with a root mean square of 5.11. On their own k-mesh, these sums have 0.39 states per eV and atom at the Fermi level.", "The resistivity times λ is 10.9 × 10⁻¹⁶ Ω m² at 5° from a, 12.6 along b and 17.1 at 5° from the normal to the ab plane, with a harmonic mean of 13.1."]}, "run_times": {"this_property": ["r²SCAN single point with band energies (6 atoms, 480 k-points, bands at 216 k-points): 40 s on 4 vCPUs (Intel Xeon).", "r²SCAN single point with band energies, 4 runs (6 atoms, 480 k-points): from 8 s (bands at 557 k-points) to 17 s (bands at 1,513 k-points) on 16 vCPUs (AMD EPYC), summing to 49 s.", "BoltzTraP2, band interpolation and Boltzmann transport, 3 runs (6 atoms, 4 bands): from 7 s (216 irreducible k-points) to 16 s (1,513 irreducible k-points) on 4 vCPUs (AMD EPYC), summing to 30 s.", "Together these used 18 vCPU-minutes."]}}